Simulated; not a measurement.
{"property": "migration barrier of a dopant or an impurity", "host": "YOF", "host_structure": "rhombohedral", "guest": "H", "defect": "interstitial H", "charge": 1, "unpaired_electrons": 0, "choice_of_charge": "A rough first look in r²SCAN tried the charges +1 and −1. This one was taken as the lowest of those over part of the gap. It needn't be the stable one at a given Fermi level.", "definition": "The highest point of the lowest path that was found on which the guest can travel without end in at least one direction, counted from the defect's lowest form (a form is a relaxed local minimum), at a fixed charge and spin. As for diffusion in equilibrium, the path needn't pass through that form, though a guest that starts there has to get out of it first. The guest may take a host atom's site while that atom stays beside it (within 3.3 Å for the lowest form, unless the path has a lower one, and about 4.7 Å on the way, or 0.3 Å more in the larger cell). It leaves out the energy to form the defect, and any trapping at others.", "method": "Plane-wave PAW DFT in our DFT code, on the host's r²SCAN lattice, with the supercell fixed and all atoms free. Forms were relaxed from many starts and joined by climbing-image elastic bands, in r²SCAN at 420 eV, in 96 sites with one mean-value k-point. The search then went on from its low forms and hops in 288 sites with the Γ point. In all it took 82 relaxations and 61 bands in r²SCAN. r²SCAN's barrier is from single points on the deciding structures, at 520 eV with one mean-value k-point. HSE06's adds to each of those the change from r²SCAN to HSE06 in the 96-site cell, where both relaxed the forms and the bands. HSE06 had no search of its own. The barrier has no spin polarisation. Single points at 420 eV, with the searches' k-points, then tested the lowest form and the highest saddle against r²SCAN's triplet and, if that lay under 2.5 eV above, against a start with opposite spins. Warnings about magnetism can come from those. A charged cell has a uniform background, and no correction, which would nearly cancel in a barrier. There is no zero-point, thermal, spin–orbit or added dispersion term.", "known_errors": "Against measured barriers of interstitials, r²SCAN missed 13 in covalent semiconductors, mostly silicon, by 0.11 eV on average (at worst 0.75 too low); 5 of H, Li and He in TiO₂, SnO₂ and In₂O₃ by 0.42 eV on average (at worst 1.15 too low); and 10 loosely measured ones, most in nitrides, by 0.43 eV on average (at worst 1.15 too low). HSE06 did about as well. None was of a halogen or in HfO₂, ZrO₂ or Al₂O₃, and a measured barrier can include trapping or be along a harder direction. The search can miss a lower form or path. A second one, with other random starts and twice the effort, moved 3 of 97 barriers by over 0.1 eV. VASP, on the same structures, came within 0.02 eV of 18 r²SCAN barriers of closed-shell defects in hosts with a gap, on average, and 0.11 at worst.", "migration_barrier_eV": {"r2SCAN": 0.37, "HSE06": 0.38}, "r2SCAN_barrier_is_for_travel": "within the (0 0 1) plane", "directions": {"about": "These are r²SCAN's as relaxed, and those by extent count from form A. Directions and planes are in the conventional cell, and stand for their equivalents, which together may span more dimensions than one path does. All but the lowest had a lighter search, and so are upper bounds.", "r2SCAN_barriers_by_extent_of_travel_eV": {"within the (0 0 1) plane": 0.37, "in all three dimensions": 1.64}}, "path": {"about": "Structures and energies here are r²SCAN's as relaxed, before the final single points, and energies count from form A. A letter stands for all of a form's copies by symmetry, and a hop may be taken either way. Up to five of the lowest forms are listed, with those on the path. Other atoms than those named may lie well off their sites.", "forms": {"A": {"r2SCAN_energy_eV": 0.0, "is": "H between the sites. Nearest to the guest are 1 O at 0.97 Å."}, "B": {"r2SCAN_energy_eV": 0.28, "is": "H between the sites. Nearest to the guest are 1 O at 1.00 Å and 1 O at 1.55 Å."}, "C": {"r2SCAN_energy_eV": 0.34, "is": "H between the sites. Nearest to the guest are 1 O at 0.97 Å."}}, "hops": [{"hop": 1, "between": ["B", "B"], "largest_moves": "H by 0.8 Å", "r2SCAN_energies_along_it_eV": [0.28, 0.31, 0.37, 0.31, 0.28], "is_the_highest": true}, {"hop": 2, "between": ["B", "B"], "largest_moves": "H by 1.4 Å", "r2SCAN_energies_along_it_eV": [0.28, 0.34, 0.34, 0.31, 0.28]}], "a_sequence_of_hops_that_repeats": [1, 2], "at_the_highest_saddle": "Nearest to the guest are 2 O at 1.20 Å and 2 Y at 2.08 Å.", "r2SCAN_top_of_the_lowest_path_found_that_passes_through_A_as_relaxed_eV": 0.47}, "r2SCAN_as_relaxed_by_sites_in_the_supercell_eV": {"96": 0.42, "288": 0.37, "96, for the larger cell's form and saddle": 0.42}, "structures": {"about": "The cells are the host's r²SCAN ones. The atoms are those within 4.5 Å of the guest, in Å from it, as r²SCAN relaxed them. The saddle needn't lie beside the lowest form.", "space_group": "R-3m (166)", "conventional_cell_ang": [[3.796, 0.0, 0.0], [-1.898, 3.288, 0.0], [0.0, 0.0, 18.905]], "supercell_ang": [[15.185, 0.0, 0.0], [7.593, 13.151, 0.0], [0.0, 0.0, 18.905]], "lowest_form": ["H 0.00 0.00 0.00", "O 0.00 0.00 0.97", "F 1.91 -1.10 -0.33", "F 0.00 2.21 -0.33", "F -1.91 -1.10 -0.33", "Y 0.00 -2.35 0.68", "Y -2.04 1.18 0.68", "Y 2.04 1.18 0.68", "F 0.00 -2.19 -1.69", "F -1.90 1.10 -1.69", "F 1.90 1.10 -1.69", "O 0.00 0.00 -3.30", "Y -1.91 -1.10 -2.77", "Y 1.91 -1.10 -2.77", "Y 0.00 2.20 -2.77", "O 0.00 -2.12 2.92", "O 1.83 1.06 2.92", "O -1.83 1.06 2.92", "Y 0.00 0.00 3.64", "O 1.90 -3.32 1.26", "O -1.90 -3.32 1.26", "O 3.82 0.02 1.26", "O -1.93 3.30 1.26", "O -3.83 0.02 1.26", "O 1.93 3.30 1.26", "F 0.00 -4.41 -0.35", "F -3.82 2.21 -0.35", "F 3.82 2.21 -0.35", "Y 3.80 -2.20 0.70", "Y -3.80 -2.20 0.70", "Y 0.00 4.39 0.70"], "highest_saddle": ["H 0.00 0.00 0.00", "O 0.81 -0.47 -0.75", "O -0.81 0.47 0.75", "Y -1.10 0.63 -1.65", "Y 1.10 -0.63 1.65", "O 2.85 0.51 0.89", "O -0.99 2.72 -0.89", "O 0.98 -2.72 0.89", "O -2.85 -0.51 -0.89", "F 0.92 1.62 -2.49", "F 0.94 1.60 2.49", "F -0.94 -1.61 -2.49", "F -0.92 -1.62 2.49", "Y 2.84 0.56 -1.39", "Y -0.93 2.74 1.39", "Y 0.93 -2.74 -1.39", "Y -2.84 -0.56 1.39", "F 2.75 -1.59 -2.39", "F -2.75 1.59 2.39", "O 2.83 2.72 -0.85", "O 0.94 3.82 0.85", "O -0.94 -3.82 -0.85", "O -2.83 -2.72 0.85", "F -0.99 0.57 -3.90", "F 0.99 -0.57 3.90", "F -2.90 1.68 -2.53", "F 2.90 -1.68 2.53", "Y 2.85 2.74 1.43", "Y 0.94 3.84 -1.43", "Y -0.94 -3.84 1.43", "Y -2.85 -2.74 -1.43"]}, "warnings_in_any_run_including_those_set_aside": {"cutoff_below_recommended": "The cutoff of 420 eV is below the recommended 500 eV.", "neb_end_point": "The first end point is at least 0.313 eV higher than another geometry on the same side of the energy maximum, so the barrier from this end point is underestimated.", "lost_moment": "An atom or the cell lost its initial magnetic moment."}, "run_times": ["a first look at one charge, with several r²SCAN relaxations side by side, in our DFT code (97 atoms): 134 s on 16 vCPUs (AMD EPYC).", "a stretch of the search, which is many r²SCAN relaxations and elastic bands, in our DFT code, 2 runs (97 to 289 atoms): 2,803 to 4,983 s each on 16 vCPUs (AMD EPYC).", "r²SCAN single point, in our DFT code, 2 runs (97 atoms): 28 to 34 s each on 16 vCPUs (AMD EPYC).", "r²SCAN single point, at the higher cutoff and on the finer mesh, in our DFT code, 3 runs (289 atoms): 100 to 117 s each on 16 vCPUs (AMD EPYC).", "relaxations in r²SCAN and then in HSE06, in our DFT code (97 atoms): 121 s on 16 vCPUs (AMD EPYC).", "elastic bands in r²SCAN and then in HSE06, with their ends' relaxations, in our DFT code, 2 runs (97 atoms): 370 to 411 s each on 16 vCPUs (AMD EPYC).", "HSE06 single point, in our DFT code (97 atoms): 70 s on 16 vCPUs (AMD EPYC).", "r²SCAN single points that test a closed shell against spin-polarised states, in our DFT code, 3 runs (97 to 289 atoms): 47 to 409 s each on 16 vCPUs (AMD EPYC)."]}